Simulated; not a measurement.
{"formula": "Ga2AlCrO6", "space_group": "R3", "property": "infrared spectrum", "method": {"name": "r²SCAN+U (U = 1 eV on Cr), from the harmonic vibrations at Γ and the Born charges, with those charges from Berry phases, and with the electronic permittivity in HSE06", "program": "dft", "known_error": "In our tests of r²SCAN on 200 measured infrared and Raman lines of 41 crystals, half of the frequencies were within 1.6% and nine in ten within 7%, soft ones worst, but no intensity was compared with a measurement; none of those tests was on a magnet."}, "notes": ["In our tests HSE06's electronic permittivity was 5% below the measured one in MnO, and 7 to 25% below PBEsol+U's in four oxides.", "By symmetry, the optical modes are 9A + 9E, seen in both Raman and infrared spectra.", "Only a few kinds of bond are examined in naming a mode's motion, so it may also stretch others.", "The magnetic order has less symmetry than the atoms, and the modes are averaged over its domains, so any splitting that it causes is left out.", "The lines are at their harmonic, transverse frequencies. Stability away from Γ wasn't calculated. Intensities are areas, averaged over directions and for a mole of the formula as it's written. A relative one has the largest as 100. Brackets give the direction of the field that is absorbed. Only the main shares of the kinetic energy are given.", "The remaining notes are on the crystal's structure and ground state.", "In our tests on oxides, the gap in r²SCAN with a U missed measured ones by 0.5 eV on average, and was about as often too wide as too narrow.", "r²SCAN+U can choose the wrong magnetic order, or give one to a crystal that really has none."], "structure": {"cell": {"a": 4.935, "c": 13.35}, "sites": [["Ga", "3a", 0, 0, 0], ["Ga", "3a", 0, 0, 0.4992], ["Al", "3a", 0, 0, 0.2069], ["Cr", "3a", 0, 0, 0.7055], ["O", "9b", 0.0292, 0.3488, 0.2741], ["O", "9b", 0.0373, 0.6712, 0.7772]], "relaxed_in": "r²SCAN+U (U = 1 eV on Cr)", "starting_structure": "a calculated one from the Alexandria database"}, "values": {"infrared_active_lines": 18, "strongest_line_cm-1": 526, "its_intensity_km_per_mol": 2540, "total_intensity_km_per_mol": 7870, "highest_polar_longitudinal_frequency_cm-1": 776, "lines": [{"frequency_cm-1": 190, "symmetry": "A (∥ c)", "relative_intensity": 0, "raman_active": true, "kinetic_energy": "Ga 82%"}, {"frequency_cm-1": 234, "symmetry": "E (⊥ c)", "relative_intensity": 0, "raman_active": true, "kinetic_energy": "Ga 86%"}, {"frequency_cm-1": 237, "symmetry": "A (∥ c)", "relative_intensity": 19, "raman_active": true, "kinetic_energy": "Ga 54%, O 27%"}, {"frequency_cm-1": 288, "symmetry": "E (⊥ c)", "relative_intensity": 19, "raman_active": true, "kinetic_energy": "Ga 45%, O 29%, Cr 20%"}, {"frequency_cm-1": 334, "symmetry": "E (⊥ c)", "relative_intensity": 2, "raman_active": true, "kinetic_energy": "O 83%"}, {"frequency_cm-1": 373, "symmetry": "A (∥ c)", "relative_intensity": 37, "raman_active": true, "kinetic_energy": "O 54%, Cr 36%"}, {"frequency_cm-1": 378, "symmetry": "E (⊥ c)", "relative_intensity": 15, "raman_active": true, "kinetic_energy": "O 67%, Cr 18%"}, {"frequency_cm-1": 429, "symmetry": "E (⊥ c)", "relative_intensity": 5, "raman_active": true, "kinetic_energy": "Al 49%, O 30%"}, {"frequency_cm-1": 454, "symmetry": "A (∥ c)", "relative_intensity": 10, "raman_active": true, "kinetic_energy": "Al 56%, O 21%"}, {"frequency_cm-1": 480, "symmetry": "E (⊥ c)", "relative_intensity": 52, "raman_active": true, "kinetic_energy": "O 83%", "motion": "stretches Ga–O"}, {"frequency_cm-1": 486, "symmetry": "A (∥ c)", "relative_intensity": 0, "raman_active": true, "kinetic_energy": "O 79%"}, {"frequency_cm-1": 526, "symmetry": "E (⊥ c)", "relative_intensity": 100, "raman_active": true, "kinetic_energy": "O 76%"}, {"frequency_cm-1": 542, "symmetry": "A (∥ c)", "relative_intensity": 34, "raman_active": true, "kinetic_energy": "O 94%", "motion": "stretches Ga–O"}, {"frequency_cm-1": 575, "symmetry": "A (∥ c)", "relative_intensity": 5, "raman_active": true, "kinetic_energy": "O 95%"}, {"frequency_cm-1": 591, "symmetry": "E (⊥ c)", "relative_intensity": 11, "raman_active": true, "kinetic_energy": "O 95%"}, {"frequency_cm-1": 650, "symmetry": "A (∥ c)", "relative_intensity": 0, "raman_active": true, "kinetic_energy": "O 99%", "motion": "stretches Ga–O"}, {"frequency_cm-1": 681, "symmetry": "E (⊥ c)", "relative_intensity": 0, "raman_active": true, "kinetic_energy": "O 97%", "motion": "stretches Ga–O"}, {"frequency_cm-1": 711, "symmetry": "A (∥ c)", "relative_intensity": 0, "raman_active": true, "kinetic_energy": "O 99%", "motion": "stretches Ga–O and Al–O"}]}, "ground_state": {"method": "r²SCAN+U", "program": "dft", "energy_above_hull_meV_per_atom": 20, "magnetic_order": "antiferromagnetic"}, "notes_on_the_results": {"notes": ["The Born charges, as means over directions and each element's atoms, are 3.28 for Ga, 3.27 for Al, 3.05 for Cr and −2.14 for O. A line's dipole needn't follow from the mean Born charges, since their principal values run from −2.77 to −1.54 for O."]}, "run_times": {"this_property": ["r²SCAN+U finite-difference Γ-point phonons with their ground state (20 atoms, 60 k-points, spin-polarised): 6.3 min on 16 vCPUs (AMD EPYC).", "r²SCAN+U single point with Berry-phase polarisation, 61 runs (20 atoms, 75 k-points, spin-polarised): 8 to 25 s each on 16 vCPUs, summing to 17 min.", "HSE06 single point (20 atoms, 18 k-points, spin-polarised): 26 s on 16 vCPUs (AMD EPYC).", "HSE06 DFPT permittivity and Born charges with their ground state (20 atoms, 18 k-points, further k-points of its own for the field's response, spin-polarised): 5.8 min on 16 vCPUs (AMD EPYC).", "Together these used 7.8 vCPU-hours."]}}